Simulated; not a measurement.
{"subject": "Diffusion of one Zn adatom at an A step (with a square microfacet) of Hf(0001)", "series": ["Adatoms at an A step (with a square microfacet) of Hf(0001), in which the adatom changes", "Zn adatoms at an A step (with a square microfacet) of metals' close-packed faces, in which the substrate's metal changes"], "substrate": "The cell has Hf₁₀₈ and one adatom, in 9.48 × 22.45 Å at 90°, and is 25.9 Å high. It was cut from the hcp crystal (a = 3.160 Å in PBEsol, and r²SCAN+rVV10's c/a of 1.577), with close-packed rows along x, and its lowest 54 atoms are held. The slab is the vicinal (1 0 -1 8) face, whose straight steps have no kinks and lie only four or five rows apart. The clean slab was relaxed in each semilocal method, also from one random shake, which found nothing lower by over 0.02 eV. No other reconstruction was tried, whatever the real face does.", "method": {"PBEsol": "Plane-wave PAW in the DFT code, with a cutoff of 420 eV (the middle of a smooth one), 4 × 2 k-points shifted off Γ, Gaussian smearing of 0.15 eV extrapolated to zero, and a dipole correction. Sites and saddles were run without spin, unless a test of each found a lower magnetic state. Each site and saddle is converged to 0.03 eV/Å on DFT's own forces, and each saddle's DFT curvature along its path is negative or nearly zero, unless a doubt says otherwise. Forces had an SCF tolerance of 1e-6 eV an atom, which is looser than the default. Each energy had the default, and the program's search for lower electronic states. In a magnetic slab that search keeps the order of the slab's moments.", "r²SCAN+rVV10": "Converged in the same way at its own lattice constant (+0.8%), with a cutoff of 450 eV. Its points began at PBEsol's, and it had no search of its own for other sites or paths.", "RPBE": "Converged in the same way at its own lattice constant (+2.3%), with a cutoff of 420 eV. Its points began at PBEsol's, and it had no search of its own for other sites or paths.", "search": "The learned potential PET-MAD-S v1.6.0, corrected to this case's 37 PBEsol points, proposed the structures. From 21 unlike places it found 8 sites and traced 5 paths between sites, and 3 exchanges with one surface atom, of which DFT followed the lowest if it came within about 0.6 eV of the hops. Every energy here is DFT's, but which sites a saddle joins, and the stability of each point in other directions, rest on that corrected potential.", "left_out": "The energies have no zero-point or thermal part, and no spin–orbit coupling. The cell is neutral, and the surface has no defects but those named."}, "known_errors": ["Against 5 measured barriers along steps, r²SCAN+rVV10's median error is 35% (0.27 eV), and against 10 measured Ehrlich–Schwoebel barriers it is 0.15 eV (120% of their mean size), with 0.68 eV the worst. PBEsol's are 39% and 136%, and RPBE's 30% and 98%. Always guessing the median measured value would err by 18% and 0.05 eV (44%), so both miss our marks. It was noticed afterwards that one measured descent probably counts from a trap at the step's brink. Counted so, r²SCAN+rVV10's median error falls to 0.10 eV (85%), which still misses. Real steps have kinks, at which descent can be easier. On flat faces, mostly of metals, r²SCAN+rVV10's barriers have a median error of 26% against 87 measurements, which misses our mark of 20%.", "Against 26 measured adsorption energies of metal atoms, nearly all on metals, r²SCAN+rVV10's median error is 26% (0.53 eV; always guessing the measured median gives 15%), and it binds too strongly in 21. That misses our mark of 10%.", "A harder search from other starts, begun on another potential, was made for 7 random cases of this sort (1 slower one had not ended, and may do worse). It changed none of 27 barriers by over 0.03 eV, and 1 more had a value in only one of the searches. Rearranged structures are only met by chance, and it met one over 0.1 eV below the usual search's lowest in none of those cases.", "In 4 random cases at steps, one more layer with a finer k-mesh and more vacuum changed barriers by a mean of 0.02 eV (4% of their mean size) and at most 0.05 eV, and adsorption energies by a mean of 0.01 eV (1% or less of their mean size) and at most 0.01 eV. It changed one case's Ehrlich–Schwoebel barriers by more, from +0.09 to -0.06 eV by a hop, and from -0.07 to -0.16 by exchange. Wider terraces weren't tried. "], "meanings": "An adsorption energy is from the clean slab and the free atom, and is negative where the atom binds. The terrace's hop runs along the step, between the first and second rows behind the edge's own. A barrier for descending counts from the lowest site at the brink, or from the terrace's if the brink has none. An Ehrlich–Schwoebel barrier is the descent's saddle less that of the terrace's hop. In an exchange the adatom takes the place of an atom of the edge, and pushes it out to the step's foot. Exchange on the terrace and along the foot isn't covered, though on some (100) faces it is the terrace's easier move.", "doubts": ["Some of these results are doubtful; see the notes after them."], "energies_eV": {"barrier for hopping on the terrace": {"PBEsol": 0.146, "r²SCAN+rVV10": 0.202, "RPBE": 0.132}, "barrier for hopping along the step's foot": {"PBEsol": 0.416, "r²SCAN+rVV10": 0.439, "RPBE": 0.358}, "barrier for descending by a hop": {"PBEsol": 0.537, "r²SCAN+rVV10": 0.63, "RPBE": 0.441}, "Ehrlich–Schwoebel barrier, by a hop": {"PBEsol": 0.554, "r²SCAN+rVV10": 0.566, "RPBE": 0.43}, "barrier for descending by exchange": {"PBEsol": 0.698, "r²SCAN+rVV10": 0.843, "RPBE": 0.885}, "Ehrlich–Schwoebel barrier, by exchange": {"PBEsol": 0.715, "r²SCAN+rVV10": 0.779, "RPBE": 0.874}, "energy at the step's foot, from the terrace": {"PBEsol": -0.464, "r²SCAN+rVV10": -0.492, "RPBE": -0.334}, "adsorption energy at the step's foot": {"PBEsol": -2.252, "r²SCAN+rVV10": -2.446, "RPBE": -1.54}}, "agreement_between_methods": ["The barrier for hopping along the step's foot spans 0.081 eV among these 3 methods, or 20% of their mean size.", "The adsorption energy at the step's foot spans 0.906 eV among these 3 methods, or 44% of their mean size.", "Of descent by a hop and descent by exchange, descent by a hop is lower in PBEsol, r²SCAN+rVV10 and RPBE.", "They agree on the sign of each energy that more than one of them gives."], "rates_per_second": {"about": "At 25, 100, 250 and 400 °C, for crossing one copy of that saddle from the site that its barrier counts from, by transition-state theory with no tunnelling or recrossing. Every method takes PBEsol's prefactors, which treat the adatom alone, on a held slab, as a quantum harmonic oscillator. The prefactors haven't been checked against measurements, and an error of 0.1 eV in a barrier changes a rate 49-fold at 25 °C and 5.6-fold at 400 °C.", "hopping on the terrace": {"prefactor": "2.2e12, 2.2e12, 2.2e12, 2.2e12 (from vibrations of 2.3, 2.4 and 4.2 THz at the site, and 2.6 and 4.3 THz across the saddle)", "note": "The barrier is under 3 kT from 250 °C in RPBE, and from 400 °C in PBEsol. The motion is then no longer by separate hops, and the rate is only a scale.", "PBEsol": "7.3e9, 2.3e10, 8.4e10, 1.7e11", "r²SCAN+rVV10": "8.3e8, 4.0e9, 2.4e10, 6.6e10", "RPBE": "1.3e10, 3.6e10, 1.2e11, 2.2e11", "fastest_over_slowest": "15, 8.8, 4.7, 3.3"}, "hopping along the step's foot": {"prefactor": "3.6e12, 3.6e12, 3.5e12, 3.5e12 (from vibrations of 2.7, 2.9 and 4.1 THz at the site, and 2.0 and 4.6 THz across the saddle)", "PBEsol": "3.3e5, 8.6e6, 3.5e8, 2.7e9", "r²SCAN+rVV10": "1.4e5, 4.2e6, 2.1e8, 1.8e9", "RPBE": "3.2e6, 5.2e7, 1.3e9, 7.4e9", "fastest_over_slowest": "23, 12, 6, 4"}, "descending by a hop": {"prefactor": "2.4e12, 2.4e12, 2.4e12, 2.4e12 (from vibrations of 1.8, 2.2 and 4.2 THz at the site, and 2.1 and 3.5 THz across the saddle)", "PBEsol": "2.0e3, 1.3e5, 1.6e7, 2.2e8", "r²SCAN+rVV10": "5.3e1, 7.3e3, 2.0e6, 4.5e7", "RPBE": "8.3e4, 2.6e6, 1.3e8, 1.2e9", "fastest_over_slowest": "1.6e3, 3.6e2, 66, 26"}, "descending by exchange": {"prefactor": "2.2e12, 2.2e12, 2.2e12, 2.2e12 (assumed to be that for hopping on the terrace, so these rates may be tenfold off or more)", "PBEsol": "3.4e0, 8.1e2, 4.1e5, 1.3e7", "r²SCAN+rVV10": "1.2e-2, 8.9e0, 1.6e4, 1.0e6", "RPBE": "2.4e-3, 2.4e0, 6.4e3, 5.1e5", "fastest_over_slowest": "1.4e3, 3.4e2, 63, 25"}}, "sites_and_saddles_in_PBEsol": {"terrace site": {"nearest_neighbours_A": "1 Hf at 2.75, 2 Hf at 2.78", "distance_beyond_the_edge's_row_A": -3.53, "height_over_the_edge's_row_A": 2.07, "most_displaced_atom_of_the_slab": "Hf, by 0.05 Å", "adatom's_Hirshfeld_moment_muB": 0.0, "change_in_the_work_function_eV": -0.04, "atoms_around_the_adatom_A": "Zn 0.00 0.00 0.00; Hf 0.00 -1.38 -2.38; Hf 1.60 1.41 -1.79; Hf -1.60 1.41 -1.79; Hf 0.00 3.87 -1.21; Hf 3.16 -1.36 -2.31; Hf -3.16 -1.36 -2.31"}, "saddle on the terrace": {"energy_over_the_terrace_site_eV": 0.146, "nearest_neighbours_A": "1 Hf at 2.69, 1 Hf at 2.73, 1 Hf at 3.22", "distance_beyond_the_edge's_row_A": -4.07, "height_over_the_edge's_row_A": 2.15, "most_displaced_atom_of_the_slab": "Hf, by 0.08 Å", "adatom's_Hirshfeld_moment_muB": 0.0, "change_in_the_work_function_eV": -0.06, "adatom's_rough_share_of_the_motion_along_the_path": 0.97, "atoms_around_the_adatom_A": "Zn 0.00 0.00 0.00; Hf 0.97 -0.81 -2.38; Hf -0.65 1.98 -1.76; Hf -2.17 -0.79 -2.24; Hf 2.47 1.91 -1.67; Hf -0.63 -3.48 -2.81"}, "site at the brink": {"energy_over_the_terrace_site_eV": 0.163, "nearest_neighbours_A": "1 Hf at 2.72, 2 Hf at 2.83", "distance_beyond_the_edge's_row_A": -0.99, "height_over_the_edge's_row_A": 2.16, "most_displaced_atom_of_the_slab": "Hf, by 0.08 Å", "adatom's_Hirshfeld_moment_muB": 0.0, "change_in_the_work_function_eV": 0.01, "atoms_around_the_adatom_A": "Zn 0.00 0.00 0.00; Hf 0.00 -1.09 -2.49; Hf -1.56 1.43 -1.88; Hf 1.57 1.42 -1.88; Hf -3.16 -1.09 -2.36; Hf 3.16 -1.09 -2.36"}, "saddle of the descent by a hop": {"energy_over_the_terrace_site_eV": 0.7, "nearest_neighbours_A": "2 Hf at 2.81", "distance_beyond_the_edge's_row_A": 1.32, "height_over_the_edge's_row_A": 1.92, "most_displaced_atom_of_the_slab": "Hf, by 0.02 Å", "adatom's_Hirshfeld_moment_muB": 0.0, "change_in_the_work_function_eV": -0.03, "adatom's_rough_share_of_the_motion_along_the_path": 0.99, "atoms_around_the_adatom_A": "Zn 0.00 0.00 0.00; Hf -1.57 -0.85 -2.17; Hf 1.58 -0.85 -2.17; Hf 0.00 -3.37 -2.68; Hf -1.58 1.58 -4.02; Hf 1.58 1.58 -4.02"}, "saddle of the descent by exchange": {"energy_over_the_terrace_site_eV": 0.861, "nearest_neighbours_A": "1 Hf at 2.66, 1 Hf at 2.74, 1 Hf at 2.76, 1 Hf at 3.12", "distance_beyond_the_edge's_row_A": -0.61, "height_over_the_edge's_row_A": 0.87, "most_displaced_atom_of_the_slab": "Hf, by 1.85 Å, with its neighbours 1 Zn at 2.66, 1 Hf at 2.66, 1 Hf at 2.93, 1 Hf at 3.03, 1 Hf at 3.13 Å", "adatom's_Hirshfeld_moment_muB": 0.0, "change_in_the_work_function_eV": 0.01, "adatom's_rough_share_of_the_motion_along_the_path": 0.57, "atoms_around_the_adatom_A": "Zn 0.00 0.00 0.00; Hf -0.92 2.42 -0.59; Hf 1.56 -1.83 -1.30; Hf -1.67 -1.78 -1.27; Hf 2.97 0.71 -0.61; Hf 1.41 0.60 -3.03; Hf -3.34 0.78 -0.61; Hf -1.65 0.63 -3.04"}, "site at the step's foot": {"energy_over_the_terrace_site_eV": -0.464, "nearest_neighbours_A": "2 Hf at 2.76, 2 Hf at 2.98, 1 Hf at 3.01", "distance_beyond_the_edge's_row_A": 2.6, "height_over_the_edge's_row_A": -0.2, "most_displaced_atom_of_the_slab": "Hf, by 0.07 Å", "adatom's_Hirshfeld_moment_muB": 0.0, "change_in_the_work_function_eV": 0.02, "atoms_around_the_adatom_A": "Zn 0.00 0.00 0.00; Hf -1.59 -0.16 -2.25; Hf 1.59 -0.16 -2.25; Hf 1.56 -2.51 -0.37; Hf -1.56 -2.51 -0.37; Hf 0.00 2.52 -1.65; Hf 0.00 -2.81 -2.86"}, "saddle along the step's foot": {"energy_over_the_terrace_site_eV": -0.047, "nearest_neighbours_A": "1 Hf at 2.61, 1 Hf at 2.94, 1 Hf at 3.08", "distance_beyond_the_edge's_row_A": 3.3, "height_over_the_edge's_row_A": -0.22, "most_displaced_atom_of_the_slab": "Hf, by 0.13 Å", "adatom's_Hirshfeld_moment_muB": 0.0, "change_in_the_work_function_eV": -0.01, "adatom's_rough_share_of_the_motion_along_the_path": 0.94, "atoms_around_the_adatom_A": "Zn 0.00 0.00 0.00; Hf -0.20 -0.86 -2.46; Hf 1.39 1.87 -1.79; Hf -1.73 1.84 -1.76; Hf -0.18 -3.14 -0.54; Hf 2.94 -0.84 -2.33; Hf -3.34 -0.84 -2.35"}}, "clean_surface": {"work_function_eV": {"PBEsol": 4.02, "r²SCAN+rVV10": 4.0, "RPBE": 3.8}, "largest_Hirshfeld_moment_of_an_atom_muB": {"PBEsol": 0.0, "r²SCAN+rVV10": 0.83, "RPBE": 0.3}}, "free_atom": {"moment_muB": {"PBEsol": 0.0, "r²SCAN+rVV10": 0.0, "RPBE": 0.0}}, "notes_on_the_results": {"doubts": ["For the saddle of the descent by a hop and clean slab, the program warned in r²SCAN+rVV10 that a lower magnetic order may exist.", "The clean slab is magnetic in r²SCAN+rVV10 (up to 0.83 μB on an atom) and RPBE (up to 0.30 μB on an atom), but not in PBEsol. That magnetism may be an error of the functional, which its values then carry."]}, "run_times": ["r²SCAN+rVV10 relaxation of a bulk metal in the DFT code (2 atoms): 16 s on 8 vCPUs (AMD EPYC).", "r²SCAN+rVV10 relaxation of a clean slab (108 atoms): 585 s on one H100.", "PBEsol relaxation of a bulk metal in the DFT code (2 atoms): 10 s on 8 vCPUs (AMD EPYC).", "PBEsol relaxation of a clean slab, 2 runs (108 atoms): 28 to 57 s each on one H100.", "search for sites and paths on the learned potential PET-MAD-S v1.6.0 (109 atoms): 264 s on 8 vCPUs (Intel Xeon).", "PBEsol single points that steer the search in the DFT code, 5 runs (109 atoms): 13 to 34 s each on one H100.", "search for sites and paths on the learned potential PET-MAD-S v1.6.0, corrected to the DFT points so far, 4 runs (109 atoms): 220 to 749 s each on 8 vCPUs (AMD EPYC, Intel Xeon).", "PBEsol points that settle a minimum, and its search for lower states, in the DFT code, 4 runs (109 atoms): 62 to 90 s each on one H100.", "PBEsol points that settle a saddle, and its search for lower states, in the DFT code, 4 runs (109 atoms): 66 to 107 s each on one H100.", "PBEsol single point of a clean slab, with the search for lower states, in the DFT code (108 atoms): 55 s on one H100.", "PBEsol states of a free atom in the DFT code (1 atoms): 11 s on 8 vCPUs (AMD EPYC).", "PBEsol single points for the adatom's vibrations in the DFT code, 6 runs (109 atoms): 38 to 43 s each on one H100.", "r²SCAN+rVV10 single point of a clean slab, with the search for lower states, in the DFT code (108 atoms): 135 s on one H100.", "r²SCAN+rVV10 states of a free atom in the DFT code (1 atoms): 23 s on 8 vCPUs (AMD EPYC).", "r²SCAN+rVV10 points that settle a minimum, and its search for lower states, in the DFT code, 3 runs (109 atoms): 157 to 219 s each on one H100.", "r²SCAN+rVV10 points that settle a saddle, and its search for lower states, in the DFT code, 4 runs (109 atoms): 174 to 240 s each on one H100.", "RPBE relaxation of a bulk metal in the DFT code (2 atoms): 22 s on 8 vCPUs (AMD EPYC).", "RPBE relaxation of a clean slab, 2 runs (108 atoms): 113 to 248 s each on one H100.", "RPBE single point of a clean slab, with the search for lower states, in the DFT code (108 atoms): 318 s on one H100.", "RPBE states of a free atom in the DFT code (1 atoms): 7 s on 8 vCPUs (AMD EPYC).", "RPBE points that settle a minimum, and its search for lower states, in the DFT code, 3 runs (109 atoms): 216 to 228 s each on one H100.", "RPBE points that settle a saddle, and its search for lower states, in the DFT code, 4 runs (109 atoms): 169 to 369 s each on one H100."]}